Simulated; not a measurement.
{"formula": "ScAuGa5", "space_group": "P4/mmm", "property": "orbital make-up of the electronic states", "method": {"name": "r²SCAN, with Löwdin's projections of the states", "program": "our DFT code", "known_error": "In our tests on 61 crystals, our DFT code and VASP agreed within 0.05 eV on a centre and 1 point on a share nine times in ten, but another choice of orbitals often changes a share by 10 to 60% of itself, and typically moves a centre by 0.1 eV, or by 0.3 for an early metal's d and 0.7 for a metal's p."}, "notes": ["Our DFT code projects the states on free atoms' orbitals, made orthogonal by Löwdin's method, and our own script averages over energy, so counts and shares are approximate.", "A shell's centre is the mean energy of the middle 80% of its filled states, over all its element's atoms, and its marks are the means around their 10% and 90% points. Its count includes its share of the bonds, so a formally empty shell has one too.", "Energies are from the Fermi level, and states are counted down to −12 eV, or −17 for Sc 3d, Ga 4s and Ga 4p. A shell may have gaps between its marks, so its centre is a mean and needn't be a level. Weight in a distant band can pull a mark far out, and the centre too.", "Densities of states are of both spins, and are converged to about 5%, except beside narrow peaks and in dips. Those at the Fermi level are averaged over about 0.1 eV, so beside a steep edge they take in its tail.", "The rest of the states lies in shells that aren't named, such as most elements' outer s, or in no orbital, as between the atoms. Most metals' empty p shells aren't projected on, so their neighbours' counts and shares take in part of that weight.", "The d shell of Sc is wide enough to take in part of the neighbours' states, so its weight in the filled states and at the Fermi level can be too high.", "These states are calculated without spin–orbit coupling, which would split Au 5d."], "structure": {"cell": {"a": 4.345, "c": 6.699}, "sites": [["Sc", "1a", 0, 0, 0], ["Au", "1b", 0, 0, 0.5], ["Ga", "1c", 0.5, 0.5, 0], ["Ga", "4i", 0, 0.5, 0.2786]], "relaxed_in": "r²SCAN", "starting_structure": "a calculated one from the Alexandria database"}, "values": {"filled_shells": {"Sc 3d": {"electrons_per_atom": 2.1, "centre_eV": -2.61, "lower_mark_eV": -6.8, "upper_mark_eV": -0.4}, "Au 5d": {"electrons_per_atom": 9.4, "centre_eV": -6.31, "lower_mark_eV": -7.6, "upper_mark_eV": -4.5}, "Ga 4s": {"electrons_per_atom": 1.2, "centre_eV": -6.61, "lower_mark_eV": -10.1, "upper_mark_eV": -1.7}, "Ga 4p": {"electrons_per_atom": 2.1, "centre_eV": -4.18, "lower_mark_eV": -8.9, "upper_mark_eV": -0.9}}, "states_at_the_fermi_level_per_eV_per_atom": 0.34, "mean_states_per_eV_per_atom_in_ranges_from_the_fermi_level": {"−1.5 to 0 eV": 0.31, "−0.3 to 0 eV": 0.31, "0 to 0.3 eV": 0.39, "0 to 1.5 eV": 0.47}, "shares_at_the_fermi_level_percent": {"Ga 4p": 47, "Sc 3d": 23, "Ga 4s": 21, "Au 5d": 4, "the rest": 5}, "states_at_the_fermi_level_per_eV_per_atom_of_its_element": {"Sc 3d": 0.55, "Au 5d": 0.086, "Ga 4s": 0.099, "Ga 4p": 0.22}}, "ground_state": {"method": "r²SCAN", "program": "our DFT code", "energy_above_hull_meV_per_atom": 94, "magnetic_order": "none"}, "notes_on_the_results": {"notes": ["Within 1.5 eV of the Fermi level the density of states, per eV and atom and averaged over about 0.1 eV, is highest (0.88) at the upper end of that range. Within 1.5 eV of the Fermi level it is lowest (0.27) at −0.80 eV."]}, "run_times": {"this_property": ["Our DFT code, r²SCAN single point with density of states (7 atoms, 384 k-points, 2,250-point k-mesh for the density of states): 24 s on 4 vCPUs (AMD EPYC)."]}}